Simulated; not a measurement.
{"formula": "Pt6Zn2B", "space_group": "Fm-3m", "property": "plasma frequency and Fermi velocity", "method": {"name": "r²SCAN", "program": "The DFT code and BoltzTraP2 26.3.1", "known_error": "In our tests on 28 metals, its plasma frequencies missed the measured ones by 13% in the median and were mostly too high, most of all in the magnets Fe and FeSn, at 1.7 and 2.6 times the measured."}, "notes": ["BoltzTraP2 interpolated the bands from 897 irreducible k-points. The sums over the Fermi surface are at 300 K, without spin–orbit coupling. The plasma frequency is Drude's, unscreened. All electrons are taken to have one mean free path λ, which isn't calculated. Correlations that make electrons heavier are left out."], "values": {"plasma_frequency_eV": 3.74, "rms_fermi_velocity_1e5_m_per_s": 3.85, "resistivity_times_mean_free_path_1e-16_ohm_m2": 15.2}, "structure": {"cell": {"a": 8.02}, "sites": [["Pt", "24e", 0.2573, 0, 0], ["Zn", "8c", 0.25, 0.25, 0.25], ["B", "4a", 0, 0, 0]], "relaxed_in": "r²SCAN", "starting_structure": "a calculated one from the Alexandria database"}, "ground_state": {"method": "r²SCAN", "program": "dft", "energy_above_hull_meV_per_atom": 0, "magnetic_order": "none"}, "notes_on_the_results": {"notes": ["On their own k-mesh, these sums have 0.52 states per eV and atom at the Fermi level."]}, "run_times": {"this_property": ["r²SCAN single point with band energies, 3 runs (9 atoms, 7×7×7 k-mesh): from 13 s (bands at 29 k-points) to 28 s (bands at 145 k-points) on 4 vCPUs (AMD EPYC), summing to 54 s.", "r²SCAN single point with band energies, 6 runs (9 atoms, 7×7×7 k-mesh): from 9 s (bands at 364 k-points) to 20 s (bands at 897 k-points) on 16 vCPUs (AMD EPYC), summing to 84 s.", "BoltzTraP2, band interpolation and Boltzmann transport, 5 runs (9 atoms, 10 bands): from 9 s (29 irreducible k-points) to 23 s (897 irreducible k-points) on 4 vCPUs (AMD EPYC), summing to 65 s.", "Together these used 30 vCPU-minutes."]}}